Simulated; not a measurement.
{"subject": "Diffusion of Zn in place of Rh, with one Rh vacancy, along the Σ3 (111)[1-10] symmetric tilt boundary of RhAl (CsCl type)", "series": ["Vacancies, alone or with a guest, diffusing along the Σ3 (111)[1-10] symmetric tilt boundary of RhAl (CsCl type), in which the moving element changes", "Diffusion of Zn in place of Rh, with one Rh vacancy, along grain boundaries of RhAl (CsCl type), in which the boundary changes"], "method": "Plane-wave PAW r²SCAN, at a cutoff of 450 eV, with no spin–orbit coupling, zero-point energy, tunnelling or entropy. The periodic cell has 112 sites and one defect, 8.4 Å from its images. Its size is fixed, as are the atoms at its second boundary, 12.4 Å away. The perfect crystal's cell has 128 sites, and meshes that are about as dense. The perfect crystal's lowest form was also relaxed in r²SCAN in a cell of 432 sites. That changes its lowest energy by -0.11 eV in r²SCAN, and the segregation energies count from there. PBEsol and RPBE take r²SCAN's change. The perfect crystal's barriers are still the smaller cell's. A learned potential proposed the defect's forms and the hops between them, some of several atoms at once, within about 4.5 Å of the boundary. An optimiser of ours then relaxed on r²SCAN's forces the forms that might be lowest, and the forms and saddles of the lowest routes, aiming at 0.03 eV/Å, on 6 k-points and with a Gaussian smearing of 0.25 eV. Those runs had no spin. It passed by those of the host's hops that the potential, corrected by the case's DFT results, put about 0.3 eV or more under their route's top. Hops in which atoms pass from site to site in a ring round the cell, or that take an antisite about half its width from the rest of the defect, were left out. Each relaxed hop was traced from end to end, in steps that move no atom by more than about 1 Å, so a short one may have no points but its ends and its top. No frequencies were calculated. Each energy is a single point on 39 k-points, with a search for lower electronic states, extrapolated from a smearing of 0.15 eV. There the program solves a few k-points and interpolates to the rest, and the search's trials take a coarser mesh. The other methods are such single points on r²SCAN's deciding structures, on 39 k-points, scaled to their own volume of RhAl: PBEsol (360 eV, lengths × 0.9977) and RPBE (360 eV, lengths × 1.0142). Lengths, charges and moments are r²SCAN's. A route is a chain of hops that carries Zn on without end, at least partly along the named direction, and its migration barrier is its highest point over that defect's lowest form. A guest and its vacancy or extra atom travel together, within about half the cell's width, so routes on which they part are left out. Of the host's atoms only Rh was sent from site to site, so forms and routes with antisites weren't sought, though any that turned up count. They could raise or lower the barrier. Each migration barrier counts from the lowest state in its own cell, so where the boundary binds the mover it can have a higher one than the crystal and still carry more.", "known_errors": "In random cases without a gap, a second search, twice as hard and on another potential, changed the easiest direction's value by 0.03 eV on average (2% of the mean value), and by over 0.1 eV in 4 of 32, and the other direction's by 0.02 eV on average (1% of the mean value), and by over 0.1 eV in 3 of 32. In tests, mostly of metals' grain boundaries, a new search in a cell of about twice the area changed the easiest direction's value by 0.15 eV on average (8% of the mean value), and by over 0.1 eV in 7 of 12, and the other direction's by 0.13 eV on average (6% of the mean value), and by over 0.1 eV in 3 of 11. One ordered boundary or interface at 0 K isn't a real one, which is more disordered and has many routes. ", "lab_check": "Too few measurements could be compared to pass or fail our migration barriers in conducting compounds. The mean error of r²SCAN was 1.56 eV for 3 loosely measured activation energies of guests in films of TiN (205% of their size, with all of ours too high). Such measurements disagree widely, and a film may have open gaps between its grains.", "clean_boundary": {"method": "r²SCAN", "crystal": "CsCl type", "sigma": 3, "disorientation_deg": 60.0, "energy_J_m2": 1.667, "excess_volume_A": 0.4, "work_of_separation_J_m2": 3.26, "roomiest_hole_radius_A": 2.08, "roomiest_hole_radius_in_the_bulk_A": 1.67, "repeat_in_coincidence_cells": 1, "found_by": "A search of 989 trials on interatomic potentials, ranked by the learned PET-MAD, varied the grains' slide, the boundary's number of atoms and its repeat, at the crystal's composition. r²SCAN relaxed the lowest candidates, and this is the lowest of those that ended soundly, or the simplest that ties with it."}, "doubts": ["Some of these results are doubtful; see the notes after them."], "in_the_perfect_crystal": [{"defect": "Zn in place of Rh, with one Rh vacancy", "searched": {"PET-MAD": {"starts": 20, "forms": 4, "paths": 14}, "r²SCAN": {"forms": 4, "paths": 2}}, "forms": [{"form": "A", "Zn": {"neighbours_A": {"Al": [2.6, 2.6, 2.61, 2.61, 2.61, 2.61, 2.66, 2.66], "Rh": [2.9, 2.9, 2.94, 2.94, 3.02, 3.02]}, "next_atom_beyond_those_A": 4.17, "Voronoi_volume_A3": 13.6, "from_the_nearest_Rh_site_A": 0.08, "Bader_charge_e": -0.42}, "emptiest_Rh_site_before_it_was_emptied": {"neighbours_A": {"Al": [2.58, 2.58, 2.58, 2.58, 2.58, 2.58, 2.58, 2.58], "Rh": [2.98, 2.98, 2.98, 2.98, 2.98, 2.98]}, "next_atom_beyond_those_A": 4.21, "Voronoi_volume_A3": 13.2}, "nearest_atom_to_that_site_now_A": 2.43, "Zn_to_that_A": 4.13, "over_the_lowest_form_eV": {"r²SCAN": 0.0}}, {"form": "B", "Zn": {"neighbours_A": {"Al": [2.59, 2.59, 2.59, 2.63, 2.64, 2.64, 2.67, 2.69], "Rh": [2.88, 2.88, 2.88, 3.04, 3.04, 3.04]}, "next_atom_beyond_those_A": 4.12, "Voronoi_volume_A3": 13.7, "from_the_nearest_Rh_site_A": 0.12, "Bader_charge_e": -0.44}, "emptiest_Rh_site_before_it_was_emptied": {"neighbours_A": {"Al": [2.58, 2.58, 2.58, 2.58, 2.58, 2.58, 2.58, 2.58], "Rh": [2.98, 2.98, 2.98, 2.98, 2.98, 2.98]}, "next_atom_beyond_those_A": 4.21, "Voronoi_volume_A3": 13.2}, "nearest_atom_to_that_site_now_A": 2.37, "Zn_to_that_A": 5.04, "over_the_lowest_form_eV": {"r²SCAN": 0.05}}, {"form": "C", "Zn": {"neighbours_A": {"Al": [2.61, 2.61, 2.61, 2.61, 2.61, 2.61, 2.61, 2.61], "Rh": [2.86, 2.94, 2.94, 2.94, 2.95]}, "next_atom_beyond_those_A": 4.18, "Voronoi_volume_A3": 13.6, "from_the_nearest_Rh_site_A": 0.04, "Bader_charge_e": -0.9}, "emptiest_Rh_site_before_it_was_emptied": {"neighbours_A": {"Al": [2.58, 2.58, 2.58, 2.58, 2.58, 2.58, 2.58, 2.58], "Rh": [2.98, 2.98, 2.98, 2.98, 2.98, 2.98]}, "next_atom_beyond_those_A": 4.21, "Voronoi_volume_A3": 13.2}, "nearest_atom_to_that_site_now_A": 2.48, "Zn_to_that_A": 3.02, "over_the_lowest_form_eV": {"r²SCAN": 0.07}}], "main_hops": [{"hop": 1, "between_forms": ["C", "C"], "atoms_that_move_A": [["Zn", 3.05]], "Zn_at_the_top": {"neighbours_A": {"Al": [2.32, 2.33, 2.33, 2.33]}, "next_atom_beyond_those_A": 3.33, "Voronoi_volume_A3": 16.9, "Bader_charge_e": -1.07}, "top_over_its_two_ends_eV": {"r²SCAN": [2.24, 2.24]}, "top_over_the_lowest_form_eV": {"r²SCAN": 2.31}}, {"hop": 2, "between_forms": ["A", "C"], "atoms_that_move_A": [["Rh", 3.03]], "Rh_at_the_top": {"neighbours_A": {"Al": [2.32, 2.32, 2.33, 2.33]}, "next_atom_beyond_those_A": 3.28, "Voronoi_volume_A3": 16.9, "Bader_charge_e": -1.79}, "top_over_its_two_ends_eV": {"r²SCAN": [3.59, 3.53]}, "top_over_the_lowest_form_eV": {"r²SCAN": 3.59}}], "lowest_route_in_any_direction": {"hops_in_a_repeat": 5, "repeat_A": 2.98, "highest_hop": 2, "migration_barrier_eV": {"r²SCAN": 3.59, "PBEsol": 3.5, "RPBE": 3.13}}}], "at_the_boundary": [{"defect": "Zn in place of Rh, with one Rh vacancy", "searched": {"PET-MAD": {"starts": 47, "forms": 39, "paths": 117}, "r²SCAN": {"forms": 5, "paths": 3, "further_tops_looked_at": 1}}, "forms": [{"form": "A", "Zn": {"height_A": 0.0, "neighbours_A": {"Rh": [2.53, 2.53, 2.53], "Al": [2.71, 2.71, 2.71, 2.71, 2.71, 2.71]}, "next_atom_beyond_those_A": 3.59, "Voronoi_volume_A3": 16.4, "from_the_nearest_Rh_site_A": 1.93}, "emptiest_Rh_site_before_it_was_emptied": {"height_A": 1.93, "neighbours_A": {"Al": [2.53, 2.53, 2.53, 2.55, 2.55, 2.55, 2.55], "Rh": [2.99, 2.99, 2.99, 3.11, 3.11, 3.11]}, "next_atom_beyond_those_A": 3.87, "Voronoi_volume_A3": 14.4}, "nearest_atom_to_that_site_now_A": 1.93, "Zn_to_that_A": 1.93, "over_the_lowest_form_eV": {"r²SCAN": 0.0}}, {"form": "B", "Zn": {"height_A": 0.6, "neighbours_A": {"Rh": [2.54, 2.57, 2.58, 2.58], "Al": [2.68, 2.71, 2.72, 2.97, 2.97, 3.0, 3.11, 3.25, 3.25]}, "next_atom_beyond_those_A": 3.8, "Voronoi_volume_A3": 15.4, "from_the_nearest_Rh_site_A": 1.34}, "emptiest_Rh_site_before_it_was_emptied": {"height_A": 1.93, "neighbours_A": {"Al": [2.53, 2.53, 2.53, 2.55, 2.55, 2.55, 2.55], "Rh": [2.99, 2.99, 2.99, 3.11, 3.11, 3.11]}, "next_atom_beyond_those_A": 3.87, "Voronoi_volume_A3": 14.4}, "nearest_atom_to_that_site_now_A": 2.14, "Zn_to_that_A": 4.41, "over_the_lowest_form_eV": {"r²SCAN": 0.37}}, {"form": "C", "Zn": {"height_A": 1.28, "neighbours_A": {"Al": [2.43, 2.63, 2.63], "Rh": [2.48, 2.64, 2.64, 2.78, 2.78]}, "next_atom_beyond_those_A": 3.2, "Voronoi_volume_A3": 15.8, "from_the_nearest_Rh_site_A": 1.97}, "antisites": ["Al on Rh, 5.2 Å from the empty site", "Zn on Al, 2.5 Å from the empty site"], "element_of_the_empty_site": "Rh", "emptiest_Rh_site_before_it_was_emptied": {"height_A": 0.0, "neighbours_A": {"Al": [2.71, 2.71, 2.72, 2.72, 2.72, 2.72, 2.72, 2.72], "Rh": [3.11, 3.11, 3.11, 3.11, 3.11, 3.11]}, "next_atom_beyond_those_A": 4.21, "Voronoi_volume_A3": 16.2}, "nearest_atom_to_that_site_now_A": 0.16, "Zn_to_that_A": 3.27, "host_atoms_well_off_their_sites": 1, "over_the_lowest_form_eV": {"r²SCAN": 1.27}}, {"form": "D", "Zn": {"height_A": 1.29, "neighbours_A": {"Al": [2.49, 2.55, 2.73, 2.82], "Rh": [2.52, 2.67, 2.68, 3.09]}, "next_atom_beyond_those_A": 3.22, "Voronoi_volume_A3": 18.3, "from_the_nearest_Rh_site_A": 1.96}, "antisites": ["Zn on Al, 2.5 Å from the empty site"], "atoms_between_sites": ["Al"], "element_of_the_empty_site": "Rh", "emptiest_Rh_site_before_it_was_emptied": {"height_A": 1.93, "neighbours_A": {"Al": [2.53, 2.53, 2.53, 2.55, 2.55, 2.55, 2.55], "Rh": [2.99, 2.99, 2.99, 3.11, 3.11, 3.11]}, "next_atom_beyond_those_A": 3.87, "Voronoi_volume_A3": 14.4}, "nearest_atom_to_that_site_now_A": 2.37, "Zn_to_that_A": 2.81, "host_atoms_well_off_their_sites": 1, "over_the_lowest_form_eV": {"r²SCAN": 1.69}}], "main_hops": [{"hop": 1, "between_forms": ["D", "B"], "atoms_that_move_A": [["Al", 2.59], ["Zn", 1.93]], "Zn_at_the_top": {"height_A": 0.71, "neighbours_A": {"Rh": [2.52, 2.57, 2.69, 2.86], "Al": [2.68, 2.76, 2.82, 2.83, 3.04, 3.04]}, "next_atom_beyond_those_A": 3.2, "Voronoi_volume_A3": 16.5}, "top_over_its_two_ends_eV": {"r²SCAN": [0.4, 1.72]}, "top_over_the_lowest_form_eV": {"r²SCAN": 2.09}}, {"hop": 2, "between_forms": ["D", "C"], "atoms_that_move_A": [["Rh", 3.04], ["Al", 2.13]], "Rh_at_the_top": {"height_A": 0.25, "neighbours_A": {"Al": [2.39, 2.45, 2.5, 2.62, 2.74], "Rh": [2.74], "Zn": [2.86]}, "next_atom_beyond_those_A": 3.03, "Voronoi_volume_A3": 17.4}, "top_over_its_two_ends_eV": {"r²SCAN": [0.61, 1.03]}, "top_over_the_lowest_form_eV": {"r²SCAN": 2.3}}], "lowest_route_along_[1-10]": {"hops_in_a_repeat": 8, "repeat_A": {"[1-10]": 2.1, "[11-2]": 3.65}, "highest_hop": 2, "migration_barrier_eV": {"r²SCAN": 2.3, "PBEsol": 2.2, "RPBE": 1.94}}, "lowest_route_along_[11-2]": {"hops_in_a_repeat": 8, "repeat_A": {"[1-10]": 2.1, "[11-2]": 3.65}, "highest_hop": 2, "migration_barrier_eV": {"r²SCAN": 2.3, "PBEsol": 2.2, "RPBE": 1.94}}}], "result": {"in the perfect crystal": {"migration_barrier_eV": {"r²SCAN": 3.59, "PBEsol": 3.5, "RPBE": 3.13}}, "along [1-10]": {"migration_barrier_eV": {"r²SCAN": 2.3, "PBEsol": 2.2, "RPBE": 1.94}}, "along [11-2]": {"migration_barrier_eV": {"r²SCAN": 2.3, "PBEsol": 2.2, "RPBE": 1.94}}, "segregation_energy_eV_negative_if_bound": {"r²SCAN": -1.91, "PBEsol": -1.88, "RPBE": -1.7}, "easiest_top_over_the_lowest_state_in_the_perfect_crystal_eV": {"r²SCAN": 0.39, "PBEsol": 0.33, "RPBE": 0.23}, "easiest_direction_less_the_perfect_crystal_eV": {"r²SCAN": -1.29, "PBEsol": -1.3, "RPBE": -1.2}, "agreement": "The methods agree on the sign. In r²SCAN, PBEsol and RPBE the migration barrier is lower along the boundary. They span 0.10 eV, or 8% of the largest.", "with_the_segregation_energy_counted": {"about": "That difference plus the segregation energy is the change in the activation energy of the flux that this defect carries, while it's dilute and in equilibrium with the perfect crystal. A strongly bound one soon fills its sites, and then gains less. Another defect may carry more.", "easiest_direction_less_the_perfect_crystal_eV": {"r²SCAN": -3.2, "PBEsol": -3.18, "RPBE": -2.9}, "agreement": "The methods agree on the sign. In r²SCAN, PBEsol and RPBE that flux has a lower activation energy along the boundary. They span 0.30 eV, or 9% of the largest."}, "log10_rates": {"about": "The common logarithm of (kT/h) exp(−E/kT), per second, with that migration barrier as E. The prefactor is assumed, and entropies and correlation are left out, so it may be off by a few powers of ten. It's for a defect that is already there.", "at_100_C": {"easiest direction": {"r²SCAN": -18.2, "PBEsol": -16.8, "RPBE": -13.3, "spread": 4.9}, "perfect crystal": {"r²SCAN": -35.6, "PBEsol": -34.4, "RPBE": -29.4, "spread": 6.2}}, "at_400_C": {"easiest direction": {"r²SCAN": -4.1, "PBEsol": -3.3, "RPBE": -1.4, "spread": 2.7}, "perfect crystal": {"r²SCAN": -13.7, "PBEsol": -13.1, "RPBE": -10.3, "spread": 3.4}}}}, "structures": {"of": "Zn in place of Rh, with one Rh vacancy, at the boundary, relaxed in r²SCAN", "cell_A": [[8.4246, 0.0, 0.0], [4.2123, 7.2959, 0.0], [0.0, 0.0, 24.8671]], "boundary_at_z_A": 12.43, "symbols": "Al Al Al Al Al Al Al Al Rh Rh Rh Rh Rh Rh Rh Rh Rh Rh Rh Rh Al Al Al Al Al Al Al Al Al Al Al Al Al Al Al Al Al Al Al Al Al Al Al Al Al Al Al Al Al Al Al Al Al Al Al Al Al Al Al Al Al Al Al Al Al Al Al Al Rh Rh Rh Rh Rh Rh Rh Rh Rh Rh Rh Rh Rh Rh Rh Rh Rh Rh Rh Rh Rh Rh Rh Rh Rh Rh Rh Rh Rh Rh Rh Rh Rh Rh Rh Rh Rh Rh Rh Rh Rh Rh Zn", "lowest_form_A": [[0.0, 0.0, 1.22], [0.0, 0.0, 23.64], [2.11, 3.65, 1.22], [2.11, 3.65, 23.64], [4.21, 0.0, 1.22], [4.21, 0.0, 23.64], [6.32, 3.65, 1.22], [6.32, 3.65, 23.64], [2.11, 1.22, 0.0], [4.21, 2.43, 1.93], [4.21, 2.43, 22.93], [4.21, 4.86, 0.0], [6.32, 6.08, 1.93], [6.32, 6.08, 22.93], [6.32, 1.22, 0.0], [8.43, 2.43, 1.93], [8.43, 2.43, 22.93], [8.43, 4.86, 0.0], [10.53, 6.08, 1.93], [10.53, 6.08, 22.93], [2.11, 1.22, 2.72], [4.21, 2.43, 4.49], [0.0, -0.0, 6.22], [2.11, 1.21, 8.05], [4.16, 2.4, 9.73], [0.01, 0.0, 11.2], [0.01, 0.0, 13.66], [4.16, 2.4, 15.13], [2.11, 1.21, 16.81], [0.0, -0.0, 18.64], [4.21, 2.43, 20.38], [2.11, 1.22, 22.15], [4.21, 4.86, 2.71], [6.32, 6.08, 4.49], [2.11, 3.64, 6.22], [4.21, 4.86, 7.95], [6.32, 6.13, 9.73], [2.11, 3.63, 11.2], [2.11, 3.63, 13.66], [6.32, 6.13, 15.13], [4.21, 4.86, 16.91], [2.11, 3.64, 18.64], [6.32, 6.08, 20.38], [4.21, 4.86, 22.15], [6.32, 1.22, 2.71], [8.43, 2.43, 4.49], [4.21, -0.0, 6.22], [6.32, 1.21, 7.95], [8.48, 2.4, 9.73], [4.2, 0.0, 11.2], [4.2, 0.0, 13.66], [8.48, 2.4, 15.13], [6.32, 1.21, 16.92], [4.21, -0.0, 18.64], [8.43, 2.43, 20.38], [6.32, 1.22, 22.15], [8.42, 4.86, 2.71], [10.53, 6.08, 4.48], [6.32, 3.64, 6.22], [8.43, 4.86, 7.95], [10.53, 6.07, 9.71], [6.32, 3.64, 11.2], [6.32, 3.64, 13.67], [10.53, 6.07, 15.16], [8.43, 4.86, 16.92], [6.32, 3.64, 18.64], [10.53, 6.08, 20.39], [8.42, 4.86, 22.15], [0.0, -0.0, 3.68], [2.11, 1.22, 5.37], [4.21, 2.42, 7.08], [-0.01, -0.01, 8.76], [4.3, 2.48, 12.43], [-0.01, -0.01, 16.11], [4.21, 2.42, 17.78], [2.11, 1.22, 19.5], [0.0, 0.0, 21.19], [2.11, 3.65, 3.68], [4.22, 4.86, 5.36], [6.32, 6.08, 7.08], [2.11, 3.66, 8.76], [4.22, 4.86, 10.49], [6.32, 5.97, 12.43], [4.22, 4.86, 14.38], [2.11, 3.66, 16.11], [6.32, 6.08, 17.78], [4.22, 4.86, 19.51], [2.11, 3.65, 21.19], [4.21, -0.0, 3.68], [6.32, 1.22, 5.35], [8.43, 2.42, 7.08], [4.22, -0.01, 8.76], [6.32, 1.22, 10.49], [8.34, 2.48, 12.43], [6.32, 1.22, 14.38], [4.22, -0.01, 16.11], [8.43, 2.42, 17.78], [6.32, 1.22, 19.51], [4.21, -0.0, 21.19], [6.32, 3.65, 3.67], [8.42, 4.86, 5.35], [10.53, 6.08, 7.04], [6.32, 3.64, 8.75], [8.42, 4.86, 10.49], [10.53, 6.08, 12.43], [8.42, 4.86, 14.38], [6.32, 3.64, 16.12], [10.53, 6.08, 17.83], [8.42, 4.86, 19.51], [6.32, 3.65, 21.19], [2.11, 1.21, 12.43]], "top_of_the_easiest_route_A": [[0.0, 0.0, 1.22], [0.0, 0.0, 23.64], [2.11, 3.65, 1.22], [2.11, 3.65, 23.64], [4.21, 0.0, 1.22], [4.21, 0.0, 23.64], [6.32, 3.65, 1.22], [6.32, 3.65, 23.64], [2.11, 1.22, 0.0], [4.21, 2.43, 1.93], [4.21, 2.43, 22.93], [4.21, 4.86, 0.0], [6.32, 6.08, 1.93], [6.32, 6.08, 22.93], [6.32, 1.22, 0.0], [8.43, 2.43, 1.93], [8.43, 2.43, 22.93], [8.43, 4.86, 0.0], [10.53, 6.08, 1.93], [10.53, 6.08, 22.93], [2.1, 1.21, 2.71], [4.19, 2.43, 4.47], [-0.03, -0.01, 6.19], [2.06, 1.2, 8.0], [4.1, 2.4, 9.66], [-1.32, 1.65, 12.32], [0.18, -0.06, 13.59], [4.26, 2.45, 15.2], [2.15, 1.22, 16.95], [0.03, 0.0, 18.66], [4.23, 2.44, 20.4], [2.11, 1.22, 22.16], [4.21, 4.86, 2.71], [6.3, 6.07, 4.48], [2.08, 3.64, 6.21], [4.18, 4.86, 8.04], [6.28, 6.14, 9.66], [2.46, 3.91, 11.16], [2.21, 3.7, 13.64], [6.39, 6.09, 15.21], [4.25, 4.87, 16.93], [2.14, 3.65, 18.66], [6.34, 6.08, 20.4], [4.22, 4.86, 22.16], [6.31, 1.22, 2.7], [8.41, 2.43, 4.47], [4.18, -0.01, 6.2], [6.29, 1.21, 7.83], [8.44, 2.36, 9.76], [4.11, 0.01, 11.17], [4.28, -0.01, 13.67], [8.51, 2.42, 15.04], [6.37, 1.22, 17.0], [4.24, 0.0, 18.68], [8.45, 2.44, 20.39], [6.33, 1.22, 22.17], [8.42, 4.86, 2.71], [10.51, 6.07, 4.47], [6.29, 3.65, 6.21], [8.39, 4.83, 7.96], [10.51, 6.08, 9.64], [5.93, 3.93, 11.11], [6.33, 3.79, 13.67], [10.58, 6.09, 15.18], [8.47, 4.86, 16.93], [6.35, 3.65, 18.66], [10.55, 6.08, 20.4], [8.43, 4.86, 22.16], [-0.02, -0.0, 3.67], [2.09, 1.21, 5.34], [4.17, 2.43, 7.06], [-0.06, 0.01, 8.67], [4.4, 2.44, 12.46], [2.25, 1.18, 14.44], [0.05, 0.02, 16.11], [4.25, 2.45, 17.82], [2.13, 1.22, 19.52], [0.02, 0.0, 21.2], [2.09, 3.64, 3.67], [4.19, 4.85, 5.35], [6.27, 6.06, 7.05], [2.07, 3.64, 8.75], [6.45, 6.07, 12.48], [4.25, 4.89, 14.4], [2.15, 3.65, 16.12], [6.35, 6.08, 17.82], [4.24, 4.87, 19.53], [2.12, 3.65, 21.2], [4.2, -0.0, 3.66], [6.29, 1.22, 5.32], [8.41, 2.43, 7.02], [4.14, -0.05, 8.7], [6.17, 1.19, 10.28], [9.44, 2.13, 12.18], [6.33, 1.23, 14.52], [4.26, -0.0, 16.18], [8.46, 2.44, 17.8], [6.34, 1.22, 19.54], [4.23, 0.0, 21.2], [6.3, 3.64, 3.66], [8.39, 4.86, 5.34], [10.49, 6.06, 7.01], [6.3, 3.63, 8.74], [8.44, 4.79, 10.54], [10.53, 6.23, 12.46], [8.49, 4.86, 14.4], [6.37, 3.65, 16.13], [10.57, 6.08, 17.82], [8.45, 4.86, 19.52], [6.33, 3.65, 21.2], [0.09, -0.36, 11.12]]}, "notes_on_the_results": {"doubts": ["For Zn in place of Rh, with one Rh vacancy, at the boundary: its route along [1-10] passes a form with an atom on another element's site, and such routes weren't sought systematically.", "For Zn in place of Rh, with one Rh vacancy, at the boundary: its route along [11-2] passes a form with an atom on another element's site, and such routes weren't sought systematically."]}, "run_times": ["search for forms and paths on the learned potential PET-MAD (111 atoms): 625 s on 16 vCPUs (Intel Xeon 6975P-C).", "force constants on the learned potential PET-MAD, from which DFT's optimiser starts, 3 runs (111 atoms): 45 to 103 s each on 8 vCPUs (AMD EPYC 9755).", "r²SCAN relaxations of forms, paths and saddles in the DFT code, 3 runs (111 atoms): 24 to 51 s each on one H100.", "search for forms and paths on the learned potential PET-MAD, 6 runs (111 to 127 atoms): 2 to 281 s each on 8 vCPUs (AMD EPYC, AMD EPYC 9755, Intel Xeon).", "r²SCAN single point, with a search for lower electronic states, in the DFT code, 7 runs (111 to 112 atoms): 736 to 1,115 s each on 8 vCPUs (AMD EPYC 9755, Intel Xeon).", "PBEsol stresses of the perfect crystal, for its lattice, in the DFT code (2 atoms): 10 s on 16 vCPUs (AMD EPYC).", "PBEsol single point, with a search for lower electronic states, in the DFT code, 3 runs (111 to 112 atoms): 338 to 383 s each on 8 vCPUs (AMD EPYC 9755, Intel Xeon).", "RPBE stresses of the perfect crystal, for its lattice, in the DFT code (2 atoms): 8 s on 16 vCPUs (AMD EPYC).", "RPBE single point, with a search for lower electronic states, in the DFT code, 3 runs (111 to 112 atoms): 333 to 357 s each on 8 vCPUs (AMD EPYC, AMD EPYC 9755).", "r²SCAN relaxations of forms, paths and saddles in the DFT code, 5 runs (127 atoms): 213 to 697 s each on 8 vCPUs (AMD EPYC 9755).", "r²SCAN single point, with a search for lower electronic states, in the DFT code, 8 runs (127 to 432 atoms): 30 to 130 s each on one H100.", "PBEsol single point, with a search for lower electronic states, in the DFT code, 3 runs (127 atoms): 20 to 28 s each on one H100.", "RPBE single point, with a search for lower electronic states, in the DFT code, 3 runs (127 atoms): 18 to 27 s each on one H100.", "r²SCAN single point, with a search for lower electronic states, in the DFT code (128 atoms): 207 s on 16 vCPUs (AMD EPYC).", "PBEsol single point, with a search for lower electronic states, in the DFT code (128 atoms): 87 s on 16 vCPUs (AMD EPYC).", "RPBE single point, with a search for lower electronic states, in the DFT code (128 atoms): 80 s on 16 vCPUs (AMD EPYC).", "r²SCAN relaxation (127 atoms): 136 s on 8 vCPUs (AMD EPYC 9755).", "r²SCAN relaxation (431 atoms): 16 s on one H100."]}